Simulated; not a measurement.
{"material": "amorphous Si₅₁C₂₈N₁₅H₆ at 2.191 g/cm³", "nominal_atomic_percent": {"C": 28.0, "H": 6.0, "N": 15.0, "Si": 51.0}, "how_its_cells_were_made": "Learned potentials (NEPs) cooled 6 melts of about 105 atoms (starting temperature 3100 to 3900 K) at 8.4 to 120 K/ps, at the stated density. Of several coolings of each, the amorphous one of lowest energy was annealed by the learned potential PET-MAD. The amorphous ones were 5 from the NEP fitted to PBEsol. VASP, in r²SCAN+rVV10 without spin, then relaxed each glass's atoms at 0 K. Springs hindered gas molecules from forming while it was hot. The density is an input. So fast a quench leaves far more dangling bonds than a real film has, and the composition may really crystallise or unmix.", "remarks": ["Some of these results are doubtful; see the notes after them."], "cells": 4, "density": {"method": "It's an input.", "g_per_cm3": 2.19}, "pressure": {"method": "The static pressure at that density, in r²SCAN+rVV10 by our DFT code.", "known_error": "It was within 1.5 GPa of VASP's in 19 films. It depends on the quench, and isn't a prediction of a deposited film's stress.", "gpa": -7.0}, "thermal_conductivity": {"method": "Calculated by the harmonic theory of Allen and Feldman, in r²SCAN+rVV10 without spin, by our plane-wave PAW DFT code. That relaxed each cell's atoms again at its volume, to 0.003 eV/Å, and found its force constants by perturbation theory, at 500 eV and the k-point (¼, ¼, ¼). They were interpolated to 4×4×4 wavevectors, with the long-ranged forces of the Born charges. Those forces are left out in cells 1 and 4, where the filled and empty levels at that k-point, which may be a defect's, lie within 0.5 eV, and the levels there are smeared by 0.05 eV. A mode's diffusivity sums its couplings to the others by the heat flux, and we gave that sum's delta function a Gaussian's standard deviation of 1.5 to 1.6 meV, which is four spacings of the lower half of the modes. The modes have Bose–Einstein statistics, and the structure is frozen at every temperature. Anharmonicity, the long free paths of sound waves, any electrons' heat and a film's interfaces are left out.", "known_error": "It failed its check, and can read far too low. For 17 films of silicon nitride, silicon and carbon at room temperature, it gave a median 0.7 of the measured value, and 0.4 to 1.0 for eight in ten. It told them apart no better than one constant does. Hydrogenated silicon came out at a third of the measured value, and a bulk diamond-like carbon at under a tenth. Three carbon films read 0.8 to 1.5 at room temperature, and 0.4 to 0.9 at 100 K.", "numerical_tests": "In tests on ten networks' cells, more k-points moved the value at 300 K by 1% or less, and the Born charges' forces by up to 3%. Twice the atoms raised silicon's by 11%. VASP's force constants, with our own sum, agreed within about 1% in one cell.", "cautions": ["Some of these results are doubtful; see the notes after them."], "at_300_k_w_per_m_k": 0.788, "its_standard_error_over_the_cells": 0.007, "by_cell_at_300_k_w_per_m_k": {"1": 0.783, "2": 0.809, "3": 0.777, "4": 0.783}, "thermal_diffusivity_at_300_k_mm2_per_s": 0.468, "by_temperature_w_per_m_k": {"100 K": 0.346, "150 K": 0.521, "200 K": 0.644, "250 K": 0.728, "300 K": 0.788, "400 K": 0.863, "500 K": 0.905, "600 K": 0.931}, "notes_on_the_results": {"cautions": ["In every cell, halving or doubling the Gaussian changes the value at 100 K by 14 to 16%."]}}, "minimum_thermal_conductivity": {"method": "Cahill and Pohl's formula, for comparison, with the speeds of sound from Voigt's averages of VASP's r²SCAN+rVV10 elastic constants. For those a learned potential proposed how the ions follow a strain.", "known_error": "For 17 films, the value at 300 K was a median 0.75 of the measured one, and 0.55 to 1.5 for eight in ten. It told them apart no better than one constant does.", "longitudinal_and_transverse_speeds_km_per_s": [8.02, 5.19], "at_300_k_w_per_m_k": 1.3, "at_high_temperature_w_per_m_k": 1.7}, "thermodynamics": {"method": "Our harmonic sums over the same r²SCAN+rVV10 modes of our DFT code, at constant volume.", "known_error": "They weren't checked against measurements. They leave out anharmonicity, expansion, the glass transition and the configurational entropy.", "heat_capacity_j_per_g_k": {"100 K": 0.203, "150 K": 0.376, "200 K": 0.532, "250 K": 0.662, "300 K": 0.768, "400 K": 0.917, "500 K": 1.01, "600 K": 1.07}, "vibrational_entropy_at_300_k_j_per_k_and_mole_of_atoms": 12.0, "zero_point_energy_mev_per_atom": 101.0}, "vibrations": {"method": "Our sums over the same harmonic r²SCAN+rVV10 modes and Allen–Feldman diffusivities of our DFT code, with the cells pooled. A participation ratio is 1 where all atoms share a mode's energy equally.", "known_error": "They weren't checked against measurements. In four cells of various glasses, VASP's wavenumbers agreed within about 5 cm⁻¹ (root mean square). So small a cell describes the lowest band poorly, and overstates a localised mode's participation ratio.", "columns": ["per cent of the modes", "their mean diffusivity in mm²/s", "per cent of the conductivity at 300 K", "their mean participation ratio at Γ", "per cent of the infrared intensity at Γ, by the Born charges of cells 2 and 3"], "by_wavenumber_per_cm": {"0 to 100": [1.5, 2.229, 11.8, 0.08, 0.0], "100 to 200": [8.4, 0.809, 22.6, 0.31, 0.6], "200 to 300": [14.7, 0.575, 26.3, 0.41, 1.4], "300 to 400": [15.1, 0.481, 20.3, 0.41, 2.2], "400 to 500": [11.3, 0.338, 9.3, 0.39, 3.3], "500 to 600": [10.1, 0.199, 4.1, 0.28, 7.8], "600 to 700": [9.9, 0.12, 1.9, 0.2, 20.6], "700 to 800": [10.6, 0.136, 1.9, 0.19, 32.6], "800 to 900": [9.7, 0.143, 1.4, 0.16, 20.4], "900 to 1000": [4.8, 0.09, 0.3, 0.09, 7.3], "1000 to 1100": [1.5, 0.026, 0.0, 0.03, 1.2], "1100 to 1200": [0.4, 0.001, 0.0, 0.02, 0.5], "1200 to 1300": [0.2, 0.001, 0.0, 0.02, 0.0], "2000 to 2100": [0.2, 0.0, 0.0, 0.01, 0.0], "2100 to 2200": [1.4, 0.001, 0.0, 0.01, 1.1], "2200 to 2300": [0.2, 0.002, 0.0, 0.01, 0.4], "2800 to 2900": [0.1, 0.0, 0.0, 0.01, 0.4]}}, "notes_on_the_results": {"remarks": ["1 of the 6 melts ended with crystallites or stacked layers, and is left out.", "At this density 1 of the 6 melts ended with a large hole, or with no network that runs through the cell in all three directions, and is left out.", "The cells that count have small voids, as 3% of their volume lies over 2.5 Å from any atom."]}, "run_times": ["r²SCAN+rVV10 relaxation, perturbation theory and Allen–Feldman sums in our DFT code, 2 runs (104 to 106 atoms): 587 to 621 s each on 16 vCPUs (AMD EPYC).", "r²SCAN+rVV10 relaxation, perturbation theory with a field and Allen–Feldman sums in our DFT code, 2 runs (104 atoms): 803 to 829 s each on 16 vCPUs (AMD EPYC)."]}